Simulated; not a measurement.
{"formula": "RbHgAuSe2", "space_group": "P2/c", "property": "electric field gradients and quadrupole couplings", "method": {"name": "r²SCAN+rVV10", "program": "dft", "known_error": "These runs use's own PAW data, which differ from the ground state's."}, "notes": ["The gradients are for atoms at rest. Vzz is the tensor's principal value of largest size. A coupling is the size of eQVzz/h, for the isotope's tabulated quadrupole moment Q (Stone, IAEA, INDC(NDS)-0833, 2021).", "Spin–orbit coupling is left out, which can move the gradients at and beside Hg and Au. In our tests it moved some heavy elements' by next to nothing, and Bi's in Bi₂Se₃ by over half.", "We haven't compared a gradient at Hg with measurement, so the known error doesn't cover it.", "The remaining notes are on the crystal's structure and ground state.", "The gap in r²SCAN+rVV10 is typically 20 to 30% too narrow, by our tests."], "caution": "Some of these results are doubtful; see the notes after them.", "values": {"sites": {"Rb": {"Vzz_1e21_V_per_m2": 2.05, "asymmetry": 0.32, "isotope": "87Rb", "quadrupole_coupling_size_MHz": 6.62, "highest_NQR_line_MHz": 3.37}, "Hg": {"Vzz_1e21_V_per_m2": 15.8, "asymmetry": 0.82, "isotope": "201Hg", "quadrupole_coupling_size_MHz": 148, "highest_NQR_line_MHz": 81.9}, "Au": {"Vzz_1e21_V_per_m2": -49.7, "asymmetry": 0.22, "Vzz_axis": "towards a neighbouring Se", "isotope": "197Au", "quadrupole_coupling_size_MHz": 658, "highest_NQR_line_MHz": 332}, "Se": {"Vzz_1e21_V_per_m2": -6.53, "asymmetry": 0.44}}}, "structure": {"cell": {"a": 7.13, "b": 6.034, "c": 7.304, "beta": 107.99}, "sites": [["Rb", "2e", 0, 0.2885, 0.25], ["Hg", "2f", 0.5, 0.0153, 0.25], ["Au", "2b", 0.5, 0.5, 0], ["Se", "4g", 0.2612, 0.2028, 0.9265]], "relaxed_in": "r²SCAN+rVV10", "starting_structure": "a calculated one from the Alexandria database"}, "ground_state": {"method": "r²SCAN+rVV10", "program": "dft", "energy_above_hull_meV_per_atom": 25, "magnetic_order": "none"}, "notes_on_the_results": {"notes": ["By Löwdin's projections in the DFT code, Au's d orbitals hold 9.73 electrons, and dxy + dx²−y² − (dxz + dyz)/2 − dz² is +0.22, with z along the axis of Vzz. These counts move charge from anions to cations, so they compare only between sites with like neighbours, and to about 0.03 electron. A positive imbalance makes Vzz more positive, but uneven p orbitals, which aren't counted, often outweigh it.", "The gradient at Au is less sure than the known error says. Those of linear gold(I) were 11 to 38% too small, and those of square-planar gold(III) up to 1.9 mm/s off, most of all where the measured one is near zero.", "Where the asymmetry is near 1, Vzz's sign and axis say little."]}, "run_times": {"this_property": ["r²SCAN+rVV10 single point with electric field gradients (10 atoms, 120 k-points): 34 s on 4 vCPUs (Intel Xeon).", "r²SCAN+rVV10 single point (10 atoms, 120 k-points): 58 s on 4 vCPUs (Intel Xeon).", "Together these used 6.1 vCPU-minutes."]}}